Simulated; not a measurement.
{"formula": "CdGaSbSe", "space_group": "R3m", "property": "point defect", "of": {"defect": "Li on Cd's site"}, "method": {"name": "r²SCAN+rVV10 supercell at one k-point, searched from several starting structures in PBEsol, corrected for its size, and set against HSE06's band edges", "program": "VASP 6.6.1, with our DFT code for the band edges and the permittivity, and pydefect 0.10.1 for the correction", "known_error": "Twenty-four acceptors' levels were 0.26 eV from measured ones on average, and mostly too deep; formation energies were 0.5 eV off for Schottky and Frenkel pairs, nearly all in halides, and a like calculation of neutral oxygen vacancies was 0.8 eV off."}, "notes": ["Charges from +1 to −1 were calculated, in a supercell of 48 atoms whose images lie 11.4 Å apart. There, at one mean-value k-point, away from Γ, VASP relaxed eight defect structures with PBEsol, and then, with r²SCAN+rVV10, the best at each charge that the defect held. A relaxation stops, often at its first step in the second functional, once it is predicted to gain under 4 meV more in the first or 8 meV in the second, and that gain is counted. One that runs out of steps may have up to 50 meV left. The size correction (after Kumagai and Oba) uses a static permittivity of 12.5 to 12.9 by axis.", "Only the nearest neighbours are listed, so longer bonds may be left out.", "The remaining notes are on the crystal's structure and ground state.", "Without spin–orbit coupling, a narrow gap in r²SCAN+rVV10 of a compound of Sb, Te, Hg or Tl can be too wide as well as too narrow.", "With spin–orbit coupling a gap in r²SCAN+rVV10 is usually too narrow, so it needn't be nearer the real one than the gap without."], "values": {"host_band_gap_eV": 0.97, "stable_charges": [0, -1], "transition_levels": [{"charges": "0/-1", "above_valence_band_eV": 0.03, "below_conduction_band_eV": 0.94, "kind": "shallow acceptor"}], "formation_energy_with_fermi_level_at_valence_band_top_eV": {"0": 0.79, "-1": 0.82}, "formation_energy_with_fermi_level_in_mid_gap_eV": 0.33, "growth_for_these_energies": {"favours_the_defect": "most", "chemical_potentials_from_elements_at_0_K_eV": {"Li": -1.59, "Cd": -0.38}, "in_equilibrium_with": ["the phases into which the crystal would decompose, in its place", "elemental Sb", "solid CdSe from the Materials Project", "solid GaSb from the Materials Project", "solid Li₂Se from the Materials Project", "solid LiGaSe₂ from the Materials Project"]}}, "structure": {"cell": {"a": 4.305, "c": 21.238}, "sites": [["Cd", "3a", 0, 0, 0], ["Ga", "3a", 0, 0, 0.4956], ["Sb", "3a", 0, 0, 0.8692], ["Se", "3a", 0, 0, 0.3799]], "relaxed_in": "r²SCAN+rVV10", "starting_structure": "a guess, made by putting other elements into a structure that a learned potential had relaxed, and scaling its cell"}, "ground_state": {"method": "r²SCAN+rVV10", "program": "our DFT code", "energy_above_hull_meV_per_atom": 13, "magnetic_order": "none"}, "notes_on_the_results": {"notes": ["Aligned by the mean electrostatic potential, HSE06's valence-band top lies 0.16 eV below r²SCAN+rVV10's, and its conduction-band bottom 0.22 eV above r²SCAN+rVV10's, whose gap is 0.59 eV with the supercell's settings. These values leave out spin–orbit coupling, which narrows the ground state's gap by 0.20 eV. Unless it is said below, a deep level stays put while those edges move, so its depth changes by that edge's shift.", "The level (0/−1) is shallow: no deeper state of its hole was found by a search that began in PBEsol, and a hydrogen-like model with a calculated band mass of 0.31 free-electron masses binds it by roughly 0.026 eV.", "At a charge of −1, it has 3 Se at 2.53 Å and 1 Sb at 2.80 Å, where Cd had 3 Se at 2.68 Å and 1 Sb at 2.78 Å.", "These energies put the crystal 13 meV per atom above its competing phases of other formulas, which is within the functional's error, so it is taken as level with them, which narrows the chemical potentials' range or fixes them.", "With the Fermi level less than 0.15 eV below the conduction-band bottom its energy is below zero, so it would form until it had pushed the Fermi level back."]}, "run_times": {"this_property": ["Our DFT code, r²SCAN single point, 2 runs (4 atoms): 6 s (108 k-points) and 8 s (392 k-points) on 4 vCPUs (AMD EPYC).", "Our DFT code, r²SCAN single point with band energies, 4 runs (4 atoms, 196 k-points): from 7 s (bands at 21 k-points) to 24 s (bands at 150 k-points) on 4 vCPUs (AMD EPYC), summing to 47 s.", "Our DFT code, HSE06 single point with band energies (4 atoms, 196 k-points, bands at 3 k-points): 65 s on 16 vCPUs (AMD EPYC).", "Our DFT code, r²SCAN single point with band energies (4 atoms, 196 k-points, bands at 4 k-points): 8 s on 4 vCPUs (AMD EPYC).", "Our DFT code, r²SCAN DFPT Γ-point phonons, permittivity and Born charges with their ground state (4 atoms, 392 k-points, further k-points of its own for the field's response): 49 s on 16 vCPUs (AMD EPYC).", "pydefect, finite-size charge corrections, 7 runs: 2 to 3 s each on 4 vCPUs (AMD EPYC), summing to 17 s.", "Its runs, timed or not, include those on the perfect crystal, and any on an element, but not those behind its hull of competing phases."]}}